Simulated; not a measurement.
{"material": "amorphous B₇₅N₁₅Si₁₀ at 2.356 g/cm³", "nominal_atomic_percent": {"B": 75.0, "N": 15.0, "Si": 10.0}, "how_its_cells_were_made": "Learned potentials (NEPs) cooled 6 melts of about 100 atoms (starting temperature 2700 to 3600 K) at 6 to 130 K/ps, at the stated density. Of several coolings of each, the amorphous one of lowest energy was annealed by the learned potential PET-MAD. The amorphous ones were 6 from NEP89. VASP, in r²SCAN+rVV10 without spin, then relaxed each glass's atoms at 0 K. Springs hindered gas molecules from forming while it was hot. The density is an input. So fast a quench leaves far more dangling bonds than a real film has, and the composition may really crystallise or unmix.", "cell": "Number 5 of 6. One cell's values scatter about the glass's.", "atoms_in_the_cell": {"B": 75, "N": 15, "Si": 10}, "structure": {"method": "A learned potential's quench, last relaxed in r²SCAN+rVV10 by our DFT code.", "cubic_cell_side_angstrom": 9.717, "positions_angstrom": {"B": [[1.48, 6.48, 8.01], [7.02, 6.08, 6.55], [8.59, 6.75, 6.87], [7.21, 1.52, 6.51], [5.83, 8.26, 7.24], [7.97, 5.58, 8.15], [7.34, 5.76, 2.9], [1.29, 3.11, 1.79], [4.4, 6.28, 4.53], [2.47, 4.44, 6.22], [0.35, 4.81, 1.73], [8.2, 3.71, 5.04], [2.61, 6.49, 2.42], [3.31, 4.88, 2.76], [6.54, 7.41, 3.1], [6.76, 7.7, 0.13], [1.71, 6.19, 0.82], [4.05, 2.18, 1.18], [2.73, 1.64, 7.07], [5.56, 8.97, 5.55], [0.72, 4.59, 6.36], [5.55, 9.56, 8.54], [8.36, 7.42, 0.9], [8.36, 7.09, 2.63], [7.27, 4.55, 4.0], [5.72, 6.06, 2.38], [1.78, 4.34, 0.57], [5.89, 7.19, 5.88], [2.07, 7.11, 6.39], [9.68, 5.5, 7.62], [4.65, 9.39, 1.25], [3.95, 0.96, 3.45], [3.17, 2.83, 5.83], [6.11, 1.65, 9.09], [4.33, 5.35, 8.38], [7.33, 8.45, 1.93], [7.5, 6.1, 0.02], [4.58, 2.2, 4.78], [9.43, 2.87, 4.36], [8.84, 2.04, 7.04], [1.87, 1.5, 5.55], [3.24, 5.27, 1.06], [4.8, 0.02, 6.97], [5.63, 1.08, 5.68], [8.8, 1.49, 9.58], [2.29, 3.43, 3.21], [0.42, 6.44, 6.33], [3.18, 5.95, 5.65], [3.01, 3.53, 1.64], [1.54, 5.7, 5.2], [7.64, 3.28, 6.59], [3.64, 7.57, 3.54], [9.47, 3.32, 6.0], [1.59, 4.75, 7.86], [6.91, 4.55, 5.64], [6.85, 5.13, 1.36], [2.4, 0.49, 4.22], [3.04, 5.84, 7.38], [0.17, 1.65, 5.59], [5.72, 6.28, 0.64], [8.55, 0.51, 6.2], [6.72, 4.55, 7.35], [5.37, 3.87, 0.02], [5.34, 7.74, 4.32], [7.16, 0.39, 5.09], [3.89, 9.05, 4.22], [5.64, 7.9, 1.59], [3.15, 0.15, 8.93], [7.12, 2.52, 1.28], [8.5, 5.7, 1.52], [1.6, 5.25, 3.47], [5.83, 1.29, 7.48], [7.97, 2.97, 3.53], [0.58, 3.81, 3.17], [2.9, 2.19, 4.2]], "N": [[4.39, 9.45, 9.51], [6.41, 3.77, 1.04], [4.71, 5.23, 3.35], [2.01, 0.84, 9.55], [7.65, 2.03, 2.52], [5.35, 4.28, 8.04], [9.43, 1.88, 8.39], [6.66, 8.5, 8.48], [4.28, 0.94, 1.96], [4.49, 5.34, 0.14], [7.34, 1.68, 0.1], [3.31, 0.17, 7.35], [1.36, 7.09, 9.4], [1.75, 3.78, 8.93], [4.81, 2.45, 9.6]], "Si": [[0.73, 9.6, 3.15], [1.47, 2.12, 8.46], [5.49, 3.8, 4.12], [0.8, 1.14, 1.14], [7.95, 0.33, 3.1], [2.57, 9.02, 5.92], [4.48, 2.69, 7.72], [8.56, 8.67, 7.5], [0.05, 8.21, 9.51], [0.63, 7.24, 2.99]]}}, "density": {"method": "It's an input.", "g_per_cm3": 2.36}, "pressure": {"method": "The static pressure at that density, in r²SCAN+rVV10 by our DFT code.", "known_error": "It was within 1.5 GPa of VASP's in 19 films. It depends on the quench, and isn't a prediction of a deposited film's stress.", "gpa": -5.5}, "thermal_conductivity": {"method": "Calculated by the harmonic theory of Allen and Feldman, in r²SCAN+rVV10 without spin, by our plane-wave PAW DFT code. That relaxed the cell's atoms again at its volume, to 0.003 eV/Å, and found its force constants by perturbation theory, at 500 eV and the k-point (¼, ¼, ¼). They were interpolated to 4×4×4 wavevectors. The long-ranged forces of the Born charges are left out in this cell, where the filled and empty levels at that k-point, which may be a defect's, lie within 0.5 eV, and the levels there are smeared by 0.05 eV. A mode's diffusivity sums its couplings to the others by the heat flux, and we gave that sum's delta function a Gaussian's standard deviation of 2 meV, which is four spacings of the lower half of the modes. The modes have Bose–Einstein statistics, and the structure is frozen at every temperature. Anharmonicity, the long free paths of sound waves, any electrons' heat and a film's interfaces are left out.", "known_error": "It failed its check, and can read far too low. For 17 films of silicon nitride, silicon and carbon at room temperature, it gave a median 0.7 of the measured value, and 0.4 to 1.0 for eight in ten. It told them apart no better than one constant does. Hydrogenated silicon came out at a third of the measured value, and a bulk diamond-like carbon at under a tenth. Three carbon films read 0.8 to 1.5 at room temperature, and 0.4 to 0.9 at 100 K.", "cautions": ["Some of these results are doubtful; see the notes after them."], "at_300_k_w_per_m_k": 1.22, "along_x_y_and_z_at_300_k_w_per_m_k": [1.19, 1.1, 1.36], "by_temperature_w_per_m_k": {"100 K": 0.402, "150 K": 0.674, "200 K": 0.902, "250 K": 1.08, "300 K": 1.22, "400 K": 1.4, "500 K": 1.5, "600 K": 1.57}, "notes_on_the_results": {"cautions": ["In this cell, halving or doubling the Gaussian changes the value at 100 K by 23%."]}}, "run_times": ["r²SCAN+rVV10 relaxation, perturbation theory and Allen–Feldman sums in our DFT code (100 atoms): 330 s on 16 vCPUs (AMD EPYC)."]}